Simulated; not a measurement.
{"property": "hyperfine couplings of a paramagnetic defect, as ESR and ENDOR would see them", "host": "hexagonal La₂O₃", "formula": "La2O3", "defect": "Zr on a site of La next to a vacancy of O", "symbol": "Zr_La–v_O", "charge": -3, "spin_S": "1", "lies_on": "site 2 of O's 2 kinds (4 La at a mean 2.39 Å in the crystal)", "method": "Every coupling is calculated by DFT, and not measured, in the plane-wave PAW program VASP 6.6.1 (a patched build), with the tensors as in Szász, Hornos, Marsman and Gali (Phys. Rev. B 88, 075202). Each is under its method's name: the screened hybrid HSE06; DD-PBE0, an unscreened hybrid with a share of 1/ε∞ = 0.225 of exact exchange (with ε∞ from r²SCAN in our DFT code); the meta-GGA r²SCAN; or the GGA PBEsol. With less exact exchange a trapped carrier tends to spread further. The cell has 120 sites, on r²SCAN's lattice from our DFT code, with the Γ point alone, a cutoff of 400 eV and the PAW files La_GW, O and Zr_sv_GW. The starting structure and the spin came from an earlier search over sites, shapes and spins, in r²SCAN and HSE06 in our DFT code. HSE06 relaxed it at that spin, aiming at forces under 0.05 eV/Å. Each method was then made self-consistent at that one structure and spin, from HSE06's orbitals. The contact term includes VASP's perturbative term for the core's polarisation at O, which VASP finds with a GGA's potential in every method. It leaves out the frozen core's polarisation at La and Zr. No quadrupole coupling is given for La, as the field gradient there depends too much on the PAW file or on spin–orbit coupling. No zero-field splitting is given, since this method can't give one for spins on heavier atoms or on separate anions. The calculation is scalar-relativistic, with no spin–orbit coupling, and so has no g shift and no orbital term. It has no vibrations either. Nuclear spins, moments and abundances are from EasySpin's table, after Stone (IAEA INDC(NDS)-0658 and 0650).", "lab_check": "Couplings of a host's own d metal, or of a guest like it, with spin in its d shell are hardly checked, and may be as poor as those of other transition metals. For transition-metal guests' own nuclei, the method missed its check against 28 measured couplings: HSE06's median error in a coupling's size was 39%, with 8 within 30%. DD-PBE0's was 39%, r²SCAN's 51% and PBEsol's 48%. Even the 16 d³ and d⁵ ions of V to Fe, which have little orbital moment, were all too small in size in HSE06, by 30 to 57%. The 5 d⁷ and d⁸ ions of Co, Ni and Cu, whose orbital term is left out, were all too large, by 15 to 216%. For nuclei other than transition-metal guests' own, the method passed its check against 73 measured couplings of 45 centres: HSE06's median error in a coupling's size was 7%, with 65 within 30%. DD-PBE0's was 7%, r²SCAN's 10% and PBEsol's 19%. HSE06's median error in 16 measured quadrupole couplings' sizes was 8%, and 58 of 71 centres had the point group of their source's model. Signs weren't checked, and many of the measured values were read from abstracts or from others' tables. Another 8 measured centres have no finished calculation.", "known_error": "In tests in HSE06 on a few centres, the largest coupling of the atom with the most spin changed by up to 7% in a cell twice as large (5 centres, in SiC, AlN, Si₃N₄ and HfO₂), by up to 3% with a higher cutoff and finer grids (9 centres), and by under 1% when relaxed further (10). In the first two of those tests, weaker couplings changed by up to 11% and 6%. All of those were at the Γ point. For five more centres in smaller cells of InGaZnO₄, In₂O₃ and ZnO, three of them at a mean-value point, the higher cutoff and finer grids changed none by over 4%. In narrower gaps the spin reaches further, and the errors are larger: for Se⁺ in Si, in PBEsol, 512 sites on a mesh changed the nearest Si's coupling by about 20%, and a weaker one by over a factor of two. Each PAW file was tested on a few small radicals or free ions, against all-electron X2C in PySCF in the same functional, with the coupling's operator by our own code. Each isotope below has VASP's error in a for the worst test with s-like spin, and for the worst with pure p or d spin, whose a comes from polarisation alone, where there was such a test. Those errors are percentages of the all-electron HSE06 value, and a positive one lies on the side away from zero. With p or d spin, much of r²SCAN's and PBEsol's difference from HSE06 in a is this error in the core's treatment, so b and the atoms' spins compare the functionals more fairly. The field gradients weren't tested in that way. Quadrupole couplings of B, Zn, Ga, Ge and In may be somewhat off. Searching 61 defects again, with three times the random moves, found a lower state at 7 of their 183 stable charges (4%).", "definitions": "Couplings are for H = S·A·I, with the state's whole spin S, and include the sign of the isotope's magnetic moment. The isotropic part a is the contact term. The axial part b is half of the dipolar principal value of largest size, so an axial tensor has a + 2b along its axis and a − b across it. At g = 2, 28.0 MHz splits a line by 1 mT. Vzz is the electric field gradient's principal value of largest size, and η is |Vxx − Vyy|/|Vzz|. In the methods other than HSE06, b and Vzz are from the principal values whose axes lie nearest to HSE06's. An atom's spin is the net spin, in electrons, of all the space that is nearer to it than to any other atom, so a vacancy's is shared among its neighbours. The parts by angular momentum are those within its PAW sphere, which misses much of a diffuse orbital and can take in some of a neighbour's. Places are in Å from the defect's middle. They and the axes are in the Cartesian frame of the primitive cell below. A small v is a vacancy.", "notes": ["Another state, with S = 0, was relaxed too, though not fully, and in HSE06 lies 0.01 eV above this one, which is too close to tell which is the ground state.", "Spin lies in the d shell of La. Except in high-spin d⁵ and octahedral d³, the missing orbital term can change its couplings by up to a factor of three, or even their sign.", "A small a of Zr is rough, and wasn't used in finding the point group. The couplings were calculated with VASP's fine grid doubled. "], "structure_in_HSE06": {"in_words": "One Zr lies 0.44 Å from a 7-fold site of La, with 3 O at 2.07 to 2.09 Å. A 4-fold site of O is empty, 2.02 Å from the Zr.", "atoms_as_element_x_y_z_spin": ["Zr 0.00 0.04 1.01 0.14", "O -1.86 0.96 1.13 0.04", "O 1.86 0.96 1.14 0.04", "O 0.00 -2.05 0.93 0.10", "La 1.82 1.04 -1.62 0.33", "La -1.82 1.04 -1.62 0.33", "La 0.00 -2.16 -1.63 0.38", "O 0.00 2.55 2.99 -0.01", "O 2.03 -1.22 -3.19 0.06", "O -2.03 -1.22 -3.19 0.06", "O 0.00 2.34 -3.22 0.04", "O -2.20 -1.41 3.05 0.00", "O 2.20 -1.41 3.06 0.00", "La 0.00 -0.04 -4.66 0.14", "La 1.88 3.32 1.38 -0.01", "La -1.87 3.33 1.38 -0.01"]}, "spin_on_all_atoms_by_element": {"HSE06": {"La": 1.3, "O": 0.56, "Zr": 0.14}, "DD-PBE0": {"La": 1.29, "O": 0.56, "Zr": 0.14}, "r²SCAN": {"La": 1.31, "O": 0.54, "Zr": 0.15}, "PBEsol": {"La": 1.27, "O": 0.56, "Zr": 0.18}}, "isotopes": {"⁹¹Zr": {"I": "5/2", "γ/2π_MHz/T": -3.975, "Q_barn": -0.176, "natural_abundance_percent": 11.22, "tests_on_radicals": {"with pure d spin": {"all_electron_a_in_HSE06_MHz": 241, "VASP's_error_percent": {"HSE06": 16, "r²SCAN": 58}}, "with s-like spin": {"all_electron_a_in_HSE06_MHz": -255, "VASP's_error_percent": {"HSE06": -12, "r²SCAN": -9, "PBEsol": -10}}, "VASP's_error_in_b_in_HSE06_percent": 0}}, "¹³⁹La": {"I": "7/2", "γ/2π_MHz/T": 6.061, "Q_barn": 0.2, "natural_abundance_percent": 99.91, "tests_on_radicals": {"with pure d spin": "none", "with s-like spin": {"all_electron_a_in_HSE06_MHz": 2920, "VASP's_error_percent": {"HSE06": -8, "r²SCAN": -11, "PBEsol": -17}}, "VASP's_error_in_b_in_HSE06_percent": -2}}, "¹⁷O": {"I": "5/2", "γ/2π_MHz/T": -5.774, "Q_barn": -0.0256, "natural_abundance_percent": 0.038, "tests_on_radicals": {"with s-like spin": {"all_electron_a_in_HSE06_MHz": -275, "VASP's_error_percent": {"HSE06": 3, "r²SCAN": 15, "PBEsol": 6}}, "with pure p spin": {"all_electron_a_in_HSE06_MHz": -58.8, "VASP's_error_percent": {"HSE06": 5, "r²SCAN": 69, "PBEsol": 19}}, "VASP's_error_in_b_in_HSE06_percent": 2}}}, "about_the_shells": "No symmetry was imposed on the runs. The approximate point group has those of the crystal's operations that keep the nearby atoms within 0.07 Å (0.2 Å in a flexible network, if its bonds match), and the main spins and their couplings within 15%, in HSE06 or on a mesh if one was run. Spins and tensors are averaged over it, since the supercell and its k-point often have less symmetry than the defect. Where they split like nuclei by more than that, the group found is too low. A shell is the nuclei of one element that lie about as far from the defect's middle and whose principal values match within about 5% of the largest, by symmetry or by chance. Its values are their mean, and its place, neighbours and axis are those of one of them. Only the defect's own atoms, those with the most spin and the most strongly coupled are given, and none that lies nearly as close to the defect's image in the next cell. The values are for one frozen structure, whose spin can be gathered on fewer atoms than ESR finds. A real centre that hops or tunnels between like distortions shows their average, and one on another of the host's sites may differ.", "approximate_point_group": "Cs", "shells": [{"nucleus": "⁹¹Zr", "count": 1, "role": "the defect's own", "place_Å": "0.00 0.04 1.01", "from_the_nearest_atom_with_the_most_spin_Å": 3.44, "neighbours": "3 O at 2.07 to 2.09 Å", "spin_on_each_atom": {"HSE06": 0.141, "DD-PBE0": 0.144, "r²SCAN": 0.148, "PBEsol": 0.177}, "spin_in_its_sphere_in_HSE06": {"s": -0.006, "p": 0.004, "d": 0.059, "f": 0.001}, "isotropic_a_MHz": {"HSE06": 51.8, "DD-PBE0": 51.3, "r²SCAN": 46.5, "PBEsol": 31.4}, "axial_b_MHz": {"HSE06": 4.24, "DD-PBE0": 4.18, "r²SCAN": 4.09, "PBEsol": 3.47}, "principal_values_in_HSE06_MHz": [60.3, 48.5, 46.7], "axis_of_b_in_HSE06": "0.00 0.96 -0.27", "quadrupole_coupling_eQVzz/h_MHz": {"HSE06": -87.6, "DD-PBE0": -87.0, "r²SCAN": -87.8, "PBEsol": -77.6}, "η_in_HSE06": 0.13}, {"nucleus": "¹³⁹La", "count": 2, "place_Å": "-1.82 1.04 -1.62", "from_the_nearest_atom_with_the_most_spin_Å": 3.68, "neighbours": "6 O at 2.40 to 3.05 Å", "spin_on_each_atom": {"HSE06": 0.332, "DD-PBE0": 0.328, "r²SCAN": 0.333, "PBEsol": 0.291}, "spin_in_its_sphere_in_HSE06": {"s": 0.005, "p": 0.015, "d": 0.122, "f": 0.014}, "isotropic_a_MHz": {"HSE06": 104, "DD-PBE0": 101, "r²SCAN": 126, "PBEsol": 77.9}, "axial_b_MHz": {"HSE06": 9.5, "DD-PBE0": 9.6, "r²SCAN": 9.41, "PBEsol": 9.06}, "principal_values_in_HSE06_MHz": [123, 101, 89.4], "axis_of_b_in_HSE06": "0.74 -0.67 0.02"}, {"nucleus": "¹³⁹La", "count": 1, "place_Å": "0.00 -0.04 -4.66", "from_the_nearest_atom_with_the_most_spin_Å": 3.69, "neighbours": "7 O at 2.36 to 2.79 Å", "spin_on_each_atom": {"HSE06": 0.141, "DD-PBE0": 0.141, "r²SCAN": 0.145, "PBEsol": 0.141}, "spin_in_its_sphere_in_HSE06": {"s": 0.004, "p": 0.008, "d": 0.036, "f": 0.017}, "isotropic_a_MHz": {"HSE06": 81.8, "DD-PBE0": 80.6, "r²SCAN": 83.1, "PBEsol": 74.2}, "axial_b_MHz": {"HSE06": 9.53, "DD-PBE0": 9.65, "r²SCAN": 9.07, "PBEsol": 8.84}, "principal_values_in_HSE06_MHz": [101, 72.3, 72.2], "axis_of_b_in_HSE06": "0.00 0.02 1.00"}, {"nucleus": "¹³⁹La", "count": 1, "role": "the one with the most spin in HSE06", "place_Å": "0.00 -2.16 -1.63", "neighbours": "6 O at 2.38 to 3.03 Å", "spin_on_each_atom": {"HSE06": 0.38, "DD-PBE0": 0.377, "r²SCAN": 0.378, "PBEsol": 0.338}, "spin_in_its_sphere_in_HSE06": {"s": 0.004, "p": 0.016, "d": 0.135, "f": 0.021}, "isotropic_a_MHz": {"HSE06": 68.4, "DD-PBE0": 64.3, "r²SCAN": 89.5, "PBEsol": 44.5}, "axial_b_MHz": {"HSE06": -5.72, "DD-PBE0": -5.77, "r²SCAN": -5.47, "PBEsol": -5.29}, "principal_values_in_HSE06_MHz": [79.1, 69.1, 56.9]}, {"nucleus": "¹⁷O", "count": 1, "place_Å": "0.00 -2.05 0.93", "from_the_nearest_atom_with_the_most_spin_Å": 2.56, "neighbours": "1 Zr at 2.09 Å and 3 La at 2.42 to 2.56 Å", "spin_on_each_atom": {"HSE06": 0.096, "DD-PBE0": 0.095, "r²SCAN": 0.091, "PBEsol": 0.079}, "spin_in_its_sphere_in_HSE06": {"s": 0.001, "p": 0.026}, "isotropic_a_MHz": {"HSE06": -2.62, "DD-PBE0": -2.51, "r²SCAN": -4.46, "PBEsol": -0.56}, "core's_part_of_a_in_HSE06_MHz": 2.38, "axial_b_MHz": {"HSE06": -1.98, "DD-PBE0": -2.01, "r²SCAN": -1.97, "PBEsol": -1.72}, "principal_values_in_HSE06_MHz": [-6.59, -1.85, 0.57], "axis_of_b_in_HSE06": "1.00 0.00 0.00", "quadrupole_coupling_eQVzz/h_MHz": {"HSE06": 0.96, "DD-PBE0": 0.96, "r²SCAN": 0.86, "PBEsol": 0.84}, "η_in_HSE06": 0.63}, {"nucleus": "¹³⁹La", "count": 1, "place_Å": "0.00 4.42 -1.64", "from_the_nearest_atom_with_the_most_spin_Å": 6.58, "neighbours": "7 O at 2.38 to 2.82 Å", "spin_on_each_atom": {"HSE06": -0.008, "DD-PBE0": -0.008, "r²SCAN": -0.009, "PBEsol": 0.0}, "spin_in_its_sphere_in_HSE06": {"p": -0.001, "d": -0.004}, "isotropic_a_MHz": {"HSE06": 5.88, "DD-PBE0": 5.92, "r²SCAN": 5.35, "PBEsol": 6.7}, "axial_b_MHz": {"HSE06": -0.2, "DD-PBE0": -0.21, "r²SCAN": -0.3, "PBEsol": -0.08}, "principal_values_in_HSE06_MHz": [6.21, 5.96, 5.47], "axis_of_b_in_HSE06": "0.00 0.96 -0.30"}, {"nucleus": "¹⁷O", "count": 1, "place_Å": "0.00 0.01 -7.14", "from_the_nearest_atom_with_the_most_spin_Å": 5.92, "neighbours": "4 La at 2.35 to 2.49 Å", "spin_on_each_atom": {"HSE06": 0.006, "DD-PBE0": 0.006, "r²SCAN": 0.005, "PBEsol": 0.005}, "spin_in_its_sphere_in_HSE06": {"s": 0.001, "p": 0.003}, "isotropic_a_MHz": {"HSE06": -3.35, "DD-PBE0": -3.31, "r²SCAN": -3.12, "PBEsol": -2.79}, "core's_part_of_a_in_HSE06_MHz": 0.16, "axial_b_MHz": {"HSE06": -0.31, "DD-PBE0": -0.31, "r²SCAN": -0.28, "PBEsol": -0.22}, "principal_values_in_HSE06_MHz": [-3.97, -3.06, -3.04], "axis_of_b_in_HSE06": "0.00 0.04 1.00", "quadrupole_coupling_eQVzz/h_MHz": {"HSE06": -0.66, "DD-PBE0": -0.67, "r²SCAN": -0.64, "PBEsol": -0.73}, "η_in_HSE06": 0.17}, {"nucleus": "¹⁷O", "count": 2, "place_Å": "-1.86 0.96 1.13", "from_the_nearest_atom_with_the_most_spin_Å": 4.56, "neighbours": "1 Zr at 2.07 Å and 4 La at 2.34 to 3.22 Å", "spin_on_each_atom": {"HSE06": 0.042, "DD-PBE0": 0.042, "r²SCAN": 0.042, "PBEsol": 0.042}, "spin_in_its_sphere_in_HSE06": {"p": 0.006}, "isotropic_a_MHz": {"HSE06": -0.78, "DD-PBE0": -0.77, "r²SCAN": -2.14, "PBEsol": 0.01}, "core's_part_of_a_in_HSE06_MHz": 0.59, "axial_b_MHz": {"HSE06": -1.45, "DD-PBE0": -1.45, "r²SCAN": -1.48, "PBEsol": -1.13}, "principal_values_in_HSE06_MHz": [-3.67, 1.03, 0.3], "axis_of_b_in_HSE06": "0.05 0.81 0.58", "quadrupole_coupling_eQVzz/h_MHz": {"HSE06": -1.91, "DD-PBE0": -1.92, "r²SCAN": -1.83, "PBEsol": -1.96}, "η_in_HSE06": 0.72}], "agreement_between_methods": {"about": "Each is against HSE06. The overlap is 1 − Σ|s − s′|/Σ(|s| + |s′|) over all atoms, and is 1 where their spins are the same. The counts and the mean are over the shells above that have a principal value of 5 MHz or more in HSE06, and the mean is of the changes' sizes, in the principal value whose axis lies nearest to that of HSE06's largest. DD-PBE0 has nearly HSE06's share of exact exchange in this host, so their agreement is little test.", "DD-PBE0": {"overlap_of_the_atoms'_spins": 0.99, "shells_with_the_same_sign_of_a": "6 of 6", "same_strongest_shell": true, "mean_change_in_the_largest_principal_value_percent": 2}, "r²SCAN": {"overlap_of_the_atoms'_spins": 0.98, "shells_with_the_same_sign_of_a": "6 of 6", "same_strongest_shell": true, "mean_change_in_the_largest_principal_value_percent": 15}, "PBEsol": {"overlap_of_the_atoms'_spins": 0.91, "shells_with_the_same_sign_of_a": "6 of 6", "same_strongest_shell": true, "mean_change_in_the_largest_principal_value_percent": 25}}, "host_crystal": {"space_group": "P-3m1", "primitive_cell_Å": ["3.9352 0.0000 0.0000", "-1.9676 3.4080 0.0000", "0.0000 0.0000 6.1270"], "supercell_matrix": [[2, 4, 0], [2, -2, 0], [-1, -2, -2]], "nearest_image_Å": 13.6}, "run_times": ["a rough start in PBEsol or PBEsol+U, an HSE06 relaxation, and the couplings in HSE06 and then in the three other methods, in VASP (119 atoms): 16,295 s on 16 vCPUs (AMD EPYC).", "a rough start in PBEsol or PBEsol+U and an HSE06 relaxation of the other state, in VASP (119 atoms): 34,921 s on 16 vCPUs (AMD EPYC)."]}